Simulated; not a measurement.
{"formula": "Bi3ScO6", "space_group": "R-3", "property": "point defect", "of": {"defect": "N on O's site", "site": ["O", "18f", 0.0213, 0.1723, 0.8767]}, "method": {"name": "r²SCAN supercell at one k-point, searched from several starting structures in PBEsol, corrected for its size, and set against HSE06's band edges", "program": "VASP 6.6.1, with our DFT code for the band edges and the permittivity, and pydefect 0.10.1 for the correction", "known_error": "Twenty-four acceptors' levels were 0.26 eV from measured ones on average, and mostly too deep; formation energies were 0.5 eV off for Schottky and Frenkel pairs, nearly all in halides, and a like calculation of neutral oxygen vacancies was 0.8 eV off."}, "notes": ["Only the nearest neighbours are listed, so longer bonds may be left out. In such a compound of Bi, HSE06's gap may be too wide as well as too narrow, and the levels' depths err with it. The edges' error also passes into the formation energies of charged states, and of those with a shallow or localised carrier.", "The remaining notes are on the crystal's structure and ground state.", "With spin–orbit coupling a gap in r²SCAN is usually too narrow, so it needn't be nearer the real one than the gap without."], "caution": "Some of these results are doubtful; see the notes after them.", "values": {"host_band_gap_eV": 3.46, "stable_charges": [1, -1], "further_charges_may_be_stable": true, "transition_levels": [{"charges": "+1/-1", "above_valence_band_eV": 1.01, "below_conduction_band_eV": 2.45}], "formation_energy_with_fermi_level_at_valence_band_top_eV": {"+1": 2.4, "0": 3.42, "-1": 4.43}, "formation_energy_with_fermi_level_in_mid_gap_eV": 2.7, "growth_for_these_energies": {"favours_the_defect": "most", "chemical_potentials_from_elements_at_0_K_eV": {"N": -1.03, "O": -2.14}, "in_equilibrium_with": ["the phases into which the crystal would decompose, in its place", "elemental Bi", "N₂ gas at 1000 K and 1 bar", "solid Bi₂O₃ from the Materials Project"]}, "capture_of_a_carrier": {"charge_before": 0, "captures": "electron", "zero_phonon_line_eV": 2.46, "relaxation_energy_eV": 0.83, "mean_phonon_energy_meV": 52, "huang_rhys_factor": 16.1, "classical_barrier_to_nonradiative_capture_eV": 0.8, "emission_peak_if_radiative_eV": 1.63, "emission_width_at_300_K_eV": 0.56}}, "structure": {"cell": {"a": 10.219, "c": 10.647}, "sites": [["Bi", "18f", 0.0488, 0.2577, 0.2023], ["Sc", "3a", 0, 0, 0], ["Sc", "3b", 0, 0, 0.5], ["O", "18f", 0.0213, 0.1723, 0.8767], ["O", "18f", 0.0533, 0.1965, 0.3928]], "relaxed_in": "r²SCAN", "starting_structure": "a calculated one from the Alexandria database"}, "ground_state": {"method": "r²SCAN", "program": "our DFT code", "energy_above_hull_meV_per_atom": 59, "magnetic_order": "none"}, "notes_on_the_results": {"notes": ["Charges from +1 to −1 were calculated, in a supercell of 60 atoms whose images lie 10.2 Å apart. There, at one mean-value k-point, away from Γ, VASP relaxed ten defect structures with PBEsol, and then, with r²SCAN, the best at each charge that the defect held. A relaxation stops, often at its first step in the second functional, once it is predicted to gain under 4 meV more in the first or 8 meV in the second, and that gain is counted. One that runs out of steps may have up to 50 meV left. The size correction (after Kumagai and Oba) uses a static permittivity of 19 to 36 by axis. Of two sites it is on the one that is lowest at a charge of −1, by 0.00 eV in PBEsol. Its other charges were started only there, and on another site its levels may differ.", "Aligned by the mean electrostatic potential, HSE06's valence-band top lies 0.45 eV below r²SCAN's, and its conduction-band bottom 0.22 eV above r²SCAN's, whose gap is 2.79 eV with the supercell's settings. These values leave out spin–orbit coupling, which narrows the ground state's gap by 0.24 eV. Unless it is said below, a deep level stays put while those edges move, so its depth changes by that edge's shift.", "The level (+1/−1) takes more than one electron at once, but there the charge 0 lies 0.01 eV higher, so near that a negative U isn't shown.", "At a charge of −1, it has 1 Sc at 2.21 Å and 3 Bi at 2.23 to 2.39 Å, where O had 1 Sc at 2.12 Å and 2 Bi at 2.21 to 2.40 Å. At a charge of +1, it has 3 Bi at 2.22 to 2.36 Å and 1 Sc at 2.37 Å, where O had 1 Sc at 2.12 Å and 2 Bi at 2.21 to 2.40 Å, and lies 0.3 Å off the site.", "These energies put the crystal 59 meV per atom above its competing phases of other formulas, so it is taken as level with them, which narrows the chemical potentials' range or fixes them.", "At a charge of 0 the defect can capture an electron from the conduction-band bottom, which frees 2.46 eV. The atoms then move, by 3.3 amu^½ Å in mass-weighted distance, and give 0.83 eV to phonons, so the emission peaks at 1.63 eV. Of that relaxation, 0.30 eV is the correction for the cell's size, mostly for the ions' polarisation beyond it. The motion and its forces are only those within the cell. By the forces that set off that motion, the phonons' mean energy is 52 meV, and so the Huang–Rhys factor is 16. That makes the band 0.49 eV wide at half its height in the cold, and 0.56 eV at 300 K. The two states' parabolas cross 0.80 eV up, which is the classical barrier to capture without light. Any error in HSE06's gap passes into these energies. This capture is at the level (0/−1), 1.00 eV above the valence-band top and 2.46 eV below the conduction-band bottom. That isn't among the levels above, since the state at a charge of 0 misses being stable by 0.01 eV where it comes nearest. In that state, with one unpaired electron and 54% of the atoms' spin on one N and one O, it has 3 Bi at 2.26 to 2.42 Å and 1 Sc at 2.27 Å, where O had 1 Sc at 2.12 Å and 2 Bi at 2.21 to 2.40 Å. Stiff modes rule the phonons' mean energy, so the Huang–Rhys factor is a lower bound. The electron is taken from its band's edge, though by this method it first traps itself in this crystal, by perhaps 0.30 eV, which would lower the zero-phonon line by as much. In our tests in GaN, this method's emission peaks were 0.15 to 0.9 eV too low.", "N₂ and O₂ are taken as no richer than at 1000 K and 1 bar, and all else is at 0 K. No growth is in equilibrium with so unstable a crystal. Its own atoms' chemical potentials are on average 0.06 eV higher than those that are used, and one element's may be many times that, which would shift the formation energies, but not the levels.", "The remaining notes are on the crystal's structure and ground state.", "Without spin–orbit coupling, a wide gap in r²SCAN of an oxide of Bi is typically within about 10% of the measured edge of absorption."]}, "run_times": {"this_property": ["Our DFT code, r²SCAN single point (20 atoms, 54 k-points): 15 s on 4 vCPUs (Intel Xeon 6975P-C).", "Our DFT code, HSE06 single point with band energies (20 atoms, 54 k-points, bands at 1 k-point): 1.8 min on 16 vCPUs (AMD EPYC).", "Our DFT code, r²SCAN single point with band energies (20 atoms, 81 k-points, bands at 4 k-points): 17 s on 4 vCPUs (AMD EPYC).", "Our DFT code, r²SCAN DFPT Γ-point phonons, permittivity and Born charges with their ground state (20 atoms, 54 k-points, further k-points of its own for the field's response): 67 s on 16 vCPUs (AMD EPYC).", "pydefect, finite-size charge corrections, 19 runs: 2 to 4 s each on 4 vCPUs (AMD EPYC), summing to 57 s.", "Its runs, timed or not, include those on the perfect crystal, and any on an element, but not those behind its hull of competing phases."]}}